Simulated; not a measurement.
{"formula": "Ta7Te12", "space_group": "C2/m", "property": "one free layer's structure and bands, and the energy to peel it off the crystal", "method": {"name": "r²SCAN+rVV10", "program": "dft", "known_error": "Layers with moments or a Hubbard U are all but untested against measurement, and in our tests of r²SCAN+rVV10 on others its exfoliation energies lay within the wide scatter of measurements for three crystals and 35% under the one measurement for a fourth, and of gapless layers only graphene has been compared, whose work function it put 0.3 eV too low."}, "notes": ["The layer's values leave out spin–orbit coupling.", "The free layer keeps the order of spins that it has within the crystal, and no other was tried.", "r²SCAN can give a metal moments that the real one lacks, so the layer's may be false, and so may the bands that it has with them.", "The shortest contact between the crystal's layers is Te–Te.", "The layer was relaxed with about 14 Å of vacuum between its images, keeping its symmetry, and wasn't tested for distortions or unstable vibrations. Its cell is converged to about 0.3% by its stress, with any steps made between relaxations in fixed cells.", "The space group and the ground state are the bulk crystal's, as are the sizes of the errors in the later notes, though their warnings about the method hold for the layer too.", "The remaining notes are on the crystal's structure and ground state.", "The magnetic orders were compared without spin–orbit coupling, which is strong on Ta, and can change which is lowest.", "r²SCAN+rVV10 can give a metal moments that are too large, or that the real one lacks, and can choose the wrong order."], "caution": "The crystal's structure or ground state is in some doubt; see the notes after the results.", "structure": {"free_layer": {"layer_group_in_its_standard_setting": "p-31m", "cell": {"a": 6.393, "b": 6.393, "gamma": 120.0}, "columns": ["element", "x", "y", "height_Å", "moment_within_its_sphere_μB"], "atoms": [["Ta", 0.3333, 0.6667, -3.492, -0.09], ["Ta", 0.6667, 0.3333, -3.492, -0.09], ["Ta", 0.0, 0.0, -3.458, -0.06], ["Ta", 0.0, 0.0, 0.0, 0.8], ["Ta", 0.0, 0.0, 3.458, -0.06], ["Ta", 0.3333, 0.6667, 3.492, -0.09], ["Ta", 0.6667, 0.3333, 3.492, -0.09], ["Te", 0.0, 0.6688, -5.297, 0.0], ["Te", 0.3312, 0.3312, -5.297, 0.0], ["Te", 0.6688, 0.0, -5.297, 0.0], ["Te", 0.0, 0.6594, -1.683, -0.01], ["Te", 0.3406, 0.3406, -1.683, -0.01], ["Te", 0.6594, 0.0, -1.683, -0.01], ["Te", 0.0, 0.3406, 1.683, -0.01], ["Te", 0.3406, 0.0, 1.683, -0.01], ["Te", 0.6594, 0.6594, 1.683, -0.01], ["Te", 0.0, 0.3312, 5.297, 0.0], ["Te", 0.3312, 0.0, 5.297, 0.0], ["Te", 0.6688, 0.6688, 5.297, 0.0]], "relaxed_in": "r²SCAN+rVV10"}, "bulk_crystal": {"cell": {"a": 6.393, "b": 11.073, "c": 14.142, "beta": 98.66}, "sites": [["Ta", "2a", 0, 0, 0], ["Ta", "4i", 0.0826, 0, 0.2481], ["Ta", "8j", 0.0835, 0.3333, 0.2503], ["Te", "4i", 0.2052, 0, 0.6213], ["Te", "4i", 0.3003, 0, 0.8795], ["Te", "8j", 0.2105, 0.1702, 0.1205], ["Te", "8j", 0.208, 0.3343, 0.6213]], "relaxed_in": "r²SCAN+rVV10", "starting_structure": "a guess, made by putting other elements into another crystal's structure, and relaxing or resizing it with learned potentials"}}, "values": {"exfoliation_energy_meV_per_Å2": 25.5, "exfoliation_energy_meV_per_atom": 47, "layer_band_gap_eV": 0.0, "layer_states_at_fermi_level_per_eV_per_atom": 0.45, "layer_work_function_eV": 5.16, "layer_magnetic_order": "ferromagnetic", "layer_net_moment_μB_per_formula_unit": 0.37, "layer_thickness_between_outermost_nuclei_Å": 10.59, "layer_strain_when_freed_percent": 0.0, "layer_spacing_in_the_crystal_Å": 13.98, "shortest_contact_between_layers_Å": 3.99}, "ground_state": {"method": "r²SCAN+rVV10", "program": "dft", "energy_above_hull_meV_per_atom": 66, "magnetic_order": "ferromagnetic", "kind_of_order_is_decided_in_this_method": false}, "notes_on_the_results": {"notes": ["The remaining notes are on the crystal's structure and ground state.", "The magnetic order is undecided, since the lowest states are too close to rank with confidence."]}, "run_times": {"this_property": ["r²SCAN+rVV10 single point, 10 runs (19 atoms, spin-polarised): from 15 s (81 k-points, cell with vacuum) to 4.5 min (405 k-points) on 16 vCPUs, summing to 19 min.", "r²SCAN+rVV10 relaxation in a fixed cell, 2 runs (19 atoms, 81 k-points, spin-polarised, cell with vacuum, 5 steps): 30 to 56 s each on 16 vCPUs.", "r²SCAN+rVV10 single point with band energies (19 atoms, 81 k-points, bands at 47 k-points, spin-polarised, cell with vacuum): 32 s on 16 vCPUs (AMD EPYC).", "Together these used 5.7 vCPU-hours."]}}